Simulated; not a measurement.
{"formula": "Li2EuGeS4", "space_group": "I-42m", "property": "relaxed structure and ground state", "method": {"name": "vdW-DF-cx", "program": "VASP 6.6.1", "in_general": "The crystal is relaxed with density functional theory in VASP, a plane-wave PAW code, using vdW-DF-cx, a nonlocal van der Waals functional, with spin. DFT starts from a learned potential's guess (PET-MAD or PET-OMat) where that lies near the starting structure, and from the starting structure too where the guess goes far. A few collinear magnetic orders are tried wherever a moment survives, and the relaxation keeps the starting symmetry unless such an order lowers it. All this is at 0 K, for perfectly ordered crystals, without zero-point energy, spin–orbit coupling or a Hubbard U. VASP gives the energies, forces and stresses, and our own optimiser moves the atoms and the cell, with the stress corrected for the finite cutoff.", "caveats": ["The ground state's runs didn't search the filling of the open d or f shell, so a state of lower energy, perhaps with a gap, may have been missed."]}, "caution": "Some of these results are doubtful; see the notes after them.", "structure": {"cell": {"a": 6.526, "c": 7.486}, "sites": [["Li", "4d", 0, 0.5, 0.25], ["Eu", "2a", 0, 0, 0], ["Ge", "2b", 0, 0, 0.5], ["S", "8i", 0.2001, 0.2001, 0.3321]], "relaxed_in": "vdW-DF-cx", "starting_structure": "a measured one from the Crystallography Open Database", "before_relaxation": {"space_group": "I-42m", "cell": {"a": 6.545, "c": 7.696}, "sites": [["Li", "4d", 0, 0.5, 0.25], ["Eu", "2a", 0, 0, 0], ["Ge", "2b", 0, 0, 0.5], ["S", "8i", 0.1964, 0.1964, 0.3364]]}}, "values": {"volume_Å3_per_atom": 19.92, "density_g_per_cm3": 3.82, "formation_energy_eV_per_atom": -1.297, "band_gap_eV": 0.0, "magnetic_order": "ferromagnetic", "net_spin_moment_μB_per_formula_unit": 6.99, "largest_atomic_spin_moment_μB": 6.78}, "measured": ["Measured at an unlisted temperature: a = 6.545 Å and c = 7.696 Å (Aitken et al., Chemistry of Materials, 2001; COD 4000111). The relaxed volume is 3.3% smaller. In the measured cell, the relaxed fractional coordinates put every atom within 0.05 Å of its measured place."], "notes_on_the_results": {"notes": ["Relaxed Li₂EuGeS₄: space group I-42m, 8 atoms in the primitive cell, 19.92 Å³ per atom, 3.82 g/cm³", "Neighbours: Li has 4 S at 2.43 Å [LiS₄, with angles of 94 and 151°]. Eu has 8 S (4 at 3.04 and 4 at 3.10 Å) [EuS₈ triangular dodecahedron]. Ge has 4 S at 2.23 Å [GeS₄ tetrahedron]. S has 1 Ge at 2.23 Å, 2 Li at 2.43 Å and 2 Eu at 3.04 and 3.10 Å. The shortest Li–Li distance is 3.74 Å, Eu–Ge 3.74 Å, Li–Eu 3.76 Å and Li–Ge 3.76 Å.", "Formation energy: −1.297 eV per atom, from bcc Li (space group Im-3m), bcc Eu (space group Im-3m, antiferromagnetic in vdW-DF-cx), Ge (space group Fd-3m) and orthorhombic S₈ (space group Fddd).", "Magnetism: undecided, since the lowest states are too close to rank with confidence. One has opposed spins and no net moment, and the results here are for another, which is ferromagnetic, with a net moment of 6.99 μB per formula unit (μ₀M = 0.511 T). The pairs that S bridges at over 140° are Eu–S–Eu at 5.94 Å (151°). The moments within atomic spheres, whose radii are about 0.4 of each atom's shortest bond and so grow with it, are Eu 6.78 μB.", "No state is clearly lower than this one, of those found from six collinear starts. On the structure relaxed from parallel spins, rougher runs with fewer k-points give the states these energies in meV per Eu, by the share of Eu–Eu pairs that are opposed: half at 5.94 Å, all at 6.53 Å and all at 7.49 Å, −1.0; half at 5.94 Å, half at 6.53 Å and all at 7.49 Å, −1.0; half at 5.94 Å, all at 6.53 Å and none at 7.49 Å, −0.7; parallel, 0; all at 5.94 Å, none at 6.53 Å and none at 7.49 Å, +0.4. With the full k-points, and relaxed only where that promised a gain, the best other state lies 1.2 meV per Eu lower. That is within these runs' error, and here parallel spins are shown. The list leaves out further states, from +0.2 up.", "Band gap (vdW-DF-cx): none, or under 0.05 eV, as the valence and conduction bands touch or nearly do. The density of states at the Fermi level, averaged over about 0.1 eV, is 0.08 per eV per atom. Its spin polarisation is 77%, in favour of the majority spin. It isn't a half-metal: the majority spin has a gap of 0.10 eV, but the Fermi level lies 0.05 eV above it. But vdW-DF-cx puts europium's filled 4f states too high, which often closes a gap, and makes what is said of the two spins unreliable. The electrons here nearly fill whole bands, so the real crystal may well be a semiconductor."], "on_the_method": {"caveats": ["The density of states at the Fermi level, averaged over about 0.1 eV, is 0.08 per eV per atom. Its spin polarisation is 77%, in favour of the majority spin. It isn't a half-metal: the majority spin has a gap of 0.10 eV, but the Fermi level lies 0.05 eV above it. But vdW-DF-cx puts europium's filled 4f states too high, which often closes a gap, and makes what is said of the two spins unreliable."]}}, "run_times": {"this_calculation": ["The learned potential PET-OMat, first guess at the structure, which DFT may not use (8 atoms): 9 s on 4 vCPUs (Intel Xeon).", "VASP, vdW-DF-cx single point, 7 runs (8 atoms, spin-polarised): from 34 s (3×3×3 k-mesh, light settings) to 2.0 min (7×7×7 k-mesh) on 16 vCPUs, summing to 9.2 min.", "VASP, vdW-DF-cx single point, 6 runs (spin-polarised): from 65 s (16 atoms, 96 k-points, light settings) to 9.7 min (32 atoms, 72 k-points) on 32 vCPUs, summing to 28 min.", "The learned potential PET-OMat, finite-difference Hessian to precondition DFT's relaxation (8 atoms): 10 s on 4 vCPUs (Intel Xeon).", "VASP, vdW-DF-cx relaxation (8 atoms, 75 k-points, spin-polarised, 4 steps): 3.2 min on 16 vCPUs (AMD EPYC).", "VASP, vdW-DF-cx single point with band energies (8 atoms, 288 k-points, bands at 358 k-points, spin-polarised): 7.3 min on 16 vCPUs (Intel Xeon).", "Together these used 20 vCPU-hours."]}}